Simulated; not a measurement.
{"formula": "Sc5ZrAu6", "space_group": "Immm", "property": "magnetic ground state among collinear orders", "method": {"name": "r²SCAN", "program": "dft", "known_error": "On metals with no moment on V to Ni or in an f shell in our tests, it told rightly whether a magnet has a net moment or is an antiferromagnet in 4 of 7, gave moments to 7 of 18 that have no magnetic order, and made weak magnets' moments several times too large. Its competing phases and elements may have used any of our builds. Put on one zero, their energies agreed within 0.13 meV per atom in nine of ten, but about one magnetic run in fifty ended in another state."}, "notes": ["The moments are spins alone, and a site's is that within a sphere whose radius is about 0.4 of its atom's shortest bond.", "A label such as Sc2 counts that element's sites, in the structure's order.", "The values with spin–orbit coupling rest on a further run, with no atom moved and the spins started along c. All the others leave it out.", "r²SCAN can give a metal moments that are too large, or that the real one lacks, and can choose the wrong order."], "caution": "Some of these results are doubtful; see the notes after them.", "structure": {"cell": {"a": 4.735, "b": 7.024, "c": 14.01}, "sites": [["Sc", "2a", 0, 0, 0], ["Sc", "4i", 0, 0, 0.3462], ["Sc", "4j", 0.5, 0, 0.1749], ["Zr", "2d", 0.5, 0, 0.5], ["Au", "4h", 0, 0.2815, 0.5], ["Au", "8l", 0, 0.2306, 0.1698]], "relaxed_in": "r²SCAN", "starting_structure": "a calculated one from the Alexandria database"}, "values": {"magnetic_order": "antiferromagnetic", "kind_of_order_is_decided_in_this_method": false, "net_moment_μB_per_formula_unit": 0.0, "site_moments_μB": {"Sc2": [0.16, -0.16], "Zr": [0.58, -0.58]}, "with_spin_orbit": {"sizes_of_spin_moments_μB": {"Sc": {"from": 0.0, "to": 0.15}, "Zr": 0.56}}, "without_it_on_the_same_k_points": {"sizes_of_spin_moments_μB": {"Sc": {"from": 0.0, "to": 0.15}, "Zr": 0.56}}, "list_of_orders": [{"order": "the ground state's order (spins opposed in none of the Zr–Zr pairs at 4.73 Å, all at 7.02 Å and half at 8.19 Å)", "energy_meV_per_magnetic_atom": -1.6}, {"order": "parallel spins", "energy_meV_per_magnetic_atom": 0}, {"order": "spins opposed in none of the Zr–Zr pairs at 4.73 Å, none at 7.02 Å and all at 8.19 Å", "energy_meV_per_magnetic_atom": 4.4}, {"order": "spins opposed in half of the Zr–Zr pairs at 4.73 Å, all at 7.02 Å and half at 8.19 Å", "energy_meV_per_magnetic_atom": 8.0}, {"order": "spins opposed in all of the Zr–Zr pairs at 4.73 Å, none at 7.02 Å and half at 8.19 Å", "energy_meV_per_magnetic_atom": 18.0}]}, "ground_state": {"method": "r²SCAN", "program": "dft", "energy_above_hull_meV_per_atom": 25}, "notes_on_the_results": {"notes": ["By their coarse meshes of k-points, the list's energies can be several meV off.", "The magnetic order is undecided, since the lowest states are too close to rank with confidence. One of them has a net moment of 1.3 μB per formula unit, and the values are for another. Spins are parallel out to 4.73 Å, and opposed in all of the Zr–Zr pairs at 7.02 Å and in half at 8.19 Å. The spins form alternating (011) layers, 6.3 Å apart.", "This is the lowest state found from seven collinear starts. The list's distances and energies, per Zr, are from rougher runs with fewer k-points, on the structure relaxed from parallel spins. With the full k-points, and relaxed only where that promised a gain, this state lies 2.7 meV per Zr below parallel spins. Relaxing this order promised next to no gain, so its structure is the one to which the parallel start relaxed. The list leaves out further states, from +18.3 up."]}}